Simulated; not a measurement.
{"reaction": "FeI3 → FeI2 + I", "what": "Loss of I from iron triiodide as a radical, in the gas", "about": "Each species is calculated as one uncharged molecule in vacuum, in its lowest form found, whatever its form in a real solid, liquid or vapour. Molecules are chosen to fill series, and some have never been made.", "series": ["Loss of I from MI3 as a radical, in the gas", "Loss of X from FeX3 as a radical, in the gas", "Loss of I from FeIₙ as a radical, in the gas"], "method": {"program": "The DFT code, in Gaussian basis sets, with all electrons and scalar relativity (X2C).", "structures": "Shapes, conformers and spins were searched with the learned potential OrbMol-v2. The lowest few of each spin were then relaxed in PBE0-D3(BJ), which also gave the harmonic vibrations. That used x2c-TZVPPall on C and H, and the energies' basis on other atoms.", "energies": "Single points on those structures, each with a search for lower electronic states, in x2c-TZVPPall (quadruple zeta from K on) with added diffuse functions, and with no counterpoise correction. Open shells are unrestricted, and so is a singlet where that lowers it. Each species has the spin that is lowest in ωB97M-V, which is the main method. ωB97M(2) is a double hybrid. Its second-order term can fail badly for a partly filled d shell, above all in the first row.", "CCSD(T)": "On restricted Hartree–Fock orbitals, in x2c-TZVPPall, plus MP2's change on going to x2c-QZVPPall with added diffuse functions. Hf to Hg instead have cc-pwCVTZ-PP and cc-pwCVQZ-PP, with core potentials. The valence is correlated, with any shells just under it, and the rest is frozen. It isn't extrapolated to a complete basis.", "thermal_terms": "An ideal gas at 1 bar, of rigid rotors with PBE0-D3(BJ)'s unscaled harmonic vibrations. The entropy of modes under about 100 cm⁻¹ is damped by Grimme's formula. Only one conformer counts, so entropies and free energies of floppy molecules are rough. All the methods share these terms, and the spin–orbit shift.", "charges_and_bond_orders": "Intrinsic charges and spin populations come from the DFT code's own form of intrinsic atomic orbitals, and bond orders are Wiberg–Mayer indices in similar orbitals.", "spin_orbit_coupling": "Its shift is that of self-consistent two-component PBE0, in a triple-zeta basis with spin–orbit core potentials on heavy atoms. A light degenerate radical has its first-order lowering instead, and a free F, Cl or Br atom has its hydride's shift plus that lowering (an atom's from the DFT code's built-in PBE atom)."}, "check_against_measurements": "On 30 measured transition metals' bond enthalpies (nearly all to F, Cl or methyl, and none of them to Zr or Hf), ωB97M-V is off by a mean of 18 kJ/mol (4.8%), and passes the marks that were set beforehand. Its changes between like molecules are 23% off, and 47 of the 49 clear ones have the right sign. The other methods' mean errors are PBE0-D3(BJ) 3.7%, r²SCAN-D4 6.2%, ωB97M(2) 5.3%, CCSD(T) 3.8% on 25. CCSD(T)'s leaves out 1 case with a free Cu atom or opposed spins, withheld by a rule made after this check showed that such values can be far off.", "check_of_the_search": "Of 139 random reactions that were searched again, with 2.5 times the effort and other random starts, 0 of 263 species and 2 of 32 saddles came out over 4 kJ/mol lower. The largest fall in a barrier was 41 kJ/mol (13%). The reaction enthalpies moved by a mean of 0.1 kJ/mol (0.04%). That leaves out 1 whose repeat hadn't ended.", "doubts": ["Some of these results are doubtful; see the notes after them."], "products_less_reactants": {"enthalpy_at_298_K_kJ_per_mol": {"ωB97M-V": 85.8, "PBE0-D3(BJ)": 132.0, "r²SCAN-D4": 186.1, "ωB97M(2)": 143.9, "CCSD(T)": 146.0}, "agreement": "The 5 values agree on its sign. They span 100 kJ/mol, or 117% of ωB97M-V's.", "its_parts_kJ_per_mol": {"ωB97M-V electronic energy": 112.5, "spin–orbit shift": -27.8, "PBE0-D3(BJ) zero-point energy": -2.0, "heating to 298 K": 3.1}, "PBE0-D3(BJ)_entropy_at_298_K_J_per_mol_K": 115, "ωB97M-V_Gibbs_energy_at_1_bar_kJ_per_mol": {"298 K": 51, "500 K": 27, "700 K": 2}, "D3(BJ)_dispersion's_part_of_PBE0's_value_kJ_per_mol": 11.1}, "the_broken_bond_in_PBE0-D3(BJ)": {"ligand": "I", "distances_Å": {"Fe–I": 2.462}, "bond_order": 0.87, "relaxed_force_constant_N_per_m": 169, "ligand's_intrinsic_charge_e": -0.41, "ligand's_Bader_charge_e": -0.38, "electronic_energy_to_part_the_unrelaxed_fragments_kJ_per_mol": 196, "their_relaxation_afterwards_kJ_per_mol": {"the rest": -37, "the ligand": 0}}, "ceilings_on_the_rate": {"method": "A rough ceiling, as no path was searched: the equilibrium constant, times the rate at which the two products would rejoin if every collision of hard spheres 5 Å across did so, and at most kT/h. A barrier to rejoining, a change of spin or the need to line up makes the real rate lower, perhaps by powers of ten. It's the forward rate alone, in the high-pressure limit, so a small molecule at a reactor's pressure can be far slower, and a surface far faster. The rates aren't checked against measurements, and an error of 10 kJ/mol changes one 8-fold at 300 °C. The methods share their entropies, whose error can be tenfold too, and isn't in the spread.", "200 °C": {"log10_of_the_rate_per_s": {"ωB97M-V": 6.3, "PBE0-D3(BJ)": 1.2, "r²SCAN-D4": -4.8, "ωB97M(2)": -0.1, "CCSD(T)": -0.4}, "spread_across_methods_in_powers_of_ten": 11.1, "in_ωB97M-V": {"set_by": "the products' parting", "ΔH_kJ_per_mol": 87, "log10_of_the_prefactor_of_exp(−ΔH/RT)_per_s": 15.9}}, "300 °C": {"log10_of_the_rate_per_s": {"ωB97M-V": 7.9, "PBE0-D3(BJ)": 3.7, "r²SCAN-D4": -1.2, "ωB97M(2)": 2.6, "CCSD(T)": 2.5}, "spread_across_methods_in_powers_of_ten": 9.1, "in_ωB97M-V": {"set_by": "the products' parting", "ΔH_kJ_per_mol": 87, "log10_of_the_prefactor_of_exp(−ΔH/RT)_per_s": 15.9}}, "400 °C": {"log10_of_the_rate_per_s": {"ωB97M-V": 9.1, "PBE0-D3(BJ)": 5.5, "r²SCAN-D4": 1.3, "ωB97M(2)": 4.6, "CCSD(T)": 4.4}, "spread_across_methods_in_powers_of_ten": 7.8, "in_ωB97M-V": {"set_by": "the products' parting", "ΔH_kJ_per_mol": 87, "log10_of_the_prefactor_of_exp(−ΔH/RT)_per_s": 15.9}}}, "species": [{"species": "FeI3", "name": "iron triiodide", "formula": "FeI3", "spin": "sextet", "⟨S²⟩_in_ωB97M-V": 8.774, "spins_tried": ["doublet", "quartet", "sextet"], "electronic_energies_of_other_low_spins_over_this_one_kJ_per_mol": {"broken-symmetry quartet (a mixture of spins, with ⟨S²⟩ = 4.64 in ωB97M-V)": {"ωB97M-V": 15.2, "PBE0-D3(BJ)": 40.4, "r²SCAN-D4": 77.1, "ωB97M(2)": 66.1}}, "starts_relaxed": {"by the learned potential": 42, "by DFT, until clearly higher": 15}, "in_PBE0-D3(BJ)": {"bonds_to_the_centre": [{"ligand": "I", "count": 3, "distances_Å": {"Fe–I": 2.462}, "bond_order": 0.87, "relaxed_force_constant_N_per_m": 169, "ligand's_intrinsic_charge_e": -0.41}], "angles_degrees": {"I–Fe–I": [120]}, "centre's_charge_e": {"intrinsic": 1.24, "Bader": 1.15}, "centre's_intrinsic_spin_population": 3.93, "dipole_moment_D": 0.0, "highest_filled_level_eV": -7.52, "orbital_gap_eV": 2.97, "zero_point_energy_kJ_per_mol": 5.6, "entropy_at_298_K_J_per_mol_K": 391, "strongest_harmonic_infrared_bands_[cm⁻¹,km/mol]": [[310, 129]], "atoms_Å": "Fe 0.000 0.000 0.000; I -0.589 1.179 -2.080; I -1.648 -0.184 1.820; I 2.237 -0.995 0.260"}}, {"species": "FeI2", "name": "iron diiodide", "formula": "FeI2", "spin": "quintet", "⟨S²⟩_in_ωB97M-V": 6.012, "spins_tried": ["singlet", "triplet", "quintet"], "starts_relaxed": {"by the learned potential": 22, "by DFT, until clearly higher": 9}, "in_PBE0-D3(BJ)": {"bonds_to_the_centre": [{"ligand": "I", "count": 2, "distances_Å": {"Fe–I": 2.472}, "bond_order": 0.71, "relaxed_force_constant_N_per_m": 168, "ligand's_intrinsic_charge_e": -0.55}], "angles_degrees": {"I–Fe–I": [180]}, "centre's_charge_e": {"intrinsic": 1.09, "Bader": 1.03}, "centre's_intrinsic_spin_population": 3.82, "dipole_moment_D": 0.0, "highest_filled_level_eV": -7.71, "orbital_gap_eV": 4.07, "zero_point_energy_kJ_per_mol": 3.6, "entropy_at_298_K_J_per_mol_K": 325, "strongest_harmonic_infrared_bands_[cm⁻¹,km/mol]": [[347, 98]], "atoms_Å": "Fe 0.000 0.000 0.000; I 1.700 -0.990 1.496; I -1.700 0.988 -1.496"}}, {"species": "I", "name": "iodine atom", "formula": "I", "smiles": "[I]", "spin": "doublet", "⟨S²⟩_in_ωB97M-V": 0.753}], "notes_on_the_results": {"doubts": ["ωB97M-V's reaction energy is 60 kJ/mol below CCSD(T)'s 173 (both electronic), so the main value is unsure.", "CCSD(T) is unsure for FeI3, whose T1 diagnostic is 0.051."]}, "run_times": ["search over shapes, conformers and spins, with the learned potential OrbMol-v2, 2 runs (3 to 4 atoms): 17 to 30 s each on 4 vCPUs (AMD EPYC).", "PBE0-D3(BJ) relaxations and vibrations, in the DFT code, 3 runs (1 to 4 atoms): 6 to 12,194 s each on 4 vCPUs (AMD EPYC).", "single points in four functionals, with PBE0's charges and bond orders, in the DFT code, 4 runs (1 to 4 atoms): 7 to 703 s each on 4 vCPUs (AMD EPYC).", "PBE0 single points without and with spin–orbit coupling, in the DFT code, 3 runs (1 to 4 atoms): 4 to 278 s each on 4 vCPUs (AMD EPYC).", "CCSD(T) in a triple-zeta basis, and MP2 in a quadruple-zeta one, in the DFT code (4 atoms): 801 s on 16 vCPUs (AMD EPYC).", "CCSD(T) in a triple-zeta basis, and MP2 in a quadruple-zeta one, in the DFT code (3 atoms): 227 s on 8 vCPUs (AMD EPYC).", "CCSD(T) in a triple-zeta basis, and MP2 in a quadruple-zeta one, in the DFT code (1 atoms): 5 s on 4 vCPUs (AMD EPYC).", "PBE0-D3(BJ) single points of the two unrelaxed fragments, in the DFT code (3 atoms): 38 s on 4 vCPUs (AMD EPYC)."]}